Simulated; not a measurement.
{"formula": "Ca2Pd4GeSb3", "space_group": "P-4m2", "property": "electric field gradients and quadrupole couplings", "method": {"name": "r²SCAN", "program": "our DFT code", "known_error": "In our tests on 74 crystals, 83 quadrupole couplings of various elements lay typically 10% from the measured ones, and within 25% four times in five, though small ones can be far off."}, "notes": ["The gradients are for atoms at rest. Vzz is the tensor's principal value of largest size. A coupling is the size of eQVzz/h, for the isotope's tabulated quadrupole moment Q (Stone, IAEA, INDC(NDS)-0833, 2021). A site's number counts its element's sites in the structure's order.", "Spin–orbit coupling is left out, which can move the gradients at and beside Sb. In our tests it moved some heavy elements' by next to nothing, and Bi's in Bi₂Se₃ by over half."], "caution": "Some of these results are doubtful; see the notes after them.", "values": {"sites": {"Ca": {"Vzz_1e21_V_per_m2": 0.73, "asymmetry": 0.3, "isotope": "43Ca", "quadrupole_coupling_size_MHz": 0.725, "highest_NQR_line_MHz": 0.154}, "Pd1": {"Vzz_1e21_V_per_m2": 0.93, "asymmetry": 0.0, "isotope": "105Pd", "quadrupole_coupling_size_MHz": 14.8, "highest_NQR_line_MHz": 4.43}, "Pd2": {"Vzz_1e21_V_per_m2": null}, "Pd3": {"Vzz_1e21_V_per_m2": 1.89, "asymmetry": 0.58, "isotope": "105Pd", "quadrupole_coupling_size_MHz": 30.2, "highest_NQR_line_MHz": 8.57}, "Ge": {"Vzz_1e21_V_per_m2": -8.79, "asymmetry": 0.0, "isotope": "73Ge", "quadrupole_coupling_size_MHz": 41.7, "highest_NQR_line_MHz": 6.95}, "Sb1": {"Vzz_1e21_V_per_m2": -12.8, "asymmetry": 0.0, "Vzz_axis": "along c", "isotope": "121Sb", "quadrupole_coupling_size_MHz": 168, "highest_NQR_line_MHz": 50.4}, "Sb2": {"Vzz_1e21_V_per_m2": 1.83, "asymmetry": 0.7, "Vzz_axis": "along c (towards a neighbouring Pd)", "isotope": "121Sb", "quadrupole_coupling_size_MHz": 24.0, "highest_NQR_line_MHz": 6.68}}}, "structure": {"cell": {"a": 4.463, "c": 10.861}, "sites": [["Ca", "2g", 0, 0.5, 0.2464], ["Pd", "1a", 0, 0, 0], ["Pd", "1b", 0.5, 0.5, 0], ["Pd", "2g", 0, 0.5, 0.627], ["Ge", "1c", 0.5, 0.5, 0.5], ["Sb", "1d", 0, 0, 0.5], ["Sb", "2g", 0, 0.5, 0.8653]], "relaxed_in": "r²SCAN", "starting_structure": "a calculated one from the Alexandria database"}, "ground_state": {"method": "r²SCAN", "program": "our DFT code", "energy_above_hull_meV_per_atom": 45, "magnetic_order": "none"}, "notes_on_the_results": {"notes": ["In 10²¹ V/m², Vzz comes out as +0.69 (asymmetry 0.00) at Pd2. That isn't given as a value, since it changes much with the k-points.", "At Sb2, a coarser mesh of k-points changes the gradient by 5%.", "By Löwdin's projections, Sb1's p orbital along the axis of Vzz holds 1.29 electrons, and the two across it 1.07 each on average; Sb2's p orbital along the axis of Vzz holds 1.18 electrons, and the two across it 1.25 each on average. These counts move charge from anions to cations, so they compare only between sites with like neighbours, and to about 0.03 electron. In our tests such counts followed large changes of a gradient, but not always those of about 10%.", "The gradient at Pd1 and Pd3 is what is left of large parts that cancel. In our repeats of gradients over 0.3 × 10²¹ V/m² that passed our other checks, our DFT code's and VASP's sizes differed by over a quarter at 3 of 36 sites of Pd and 12 of 55 of Pt.", "At Ca, Pd1, Pd3 and Ge, a coarser mesh of k-points may change the gradient by up to a quarter, or by 0.04 × 10²¹ V/m² where it is small."]}, "run_times": {"this_property": ["Our DFT code, r²SCAN single point with electric field gradients (10 atoms, 1,960 k-points): 34 s on 16 vCPUs (AMD EPYC).", "Our DFT code, r²SCAN single point with electric field gradients (10 atoms, 800 k-points): 66 s on 4 vCPUs (AMD EPYC).", "Our DFT code, r²SCAN single point (10 atoms, 384 k-points): 55 s on 4 vCPUs (AMD EPYC).", "Together these used 17 vCPU-minutes."]}}